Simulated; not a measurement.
{"formula": "AlP", "space_group": "F-43m", "property": "a dopant's or impurity's charge states, levels and formation energy", "of": {"defect": "Ta on Al's site"}, "series": ["Guests on Al's site in AlP (F-43m)", "Ta on Al's site in different crystals"], "results": {"r²SCAN": {"method": {"name": "r²SCAN supercell at one k-point, searched from several starting structures in PBEsol, corrected for its size, and set against HSE06's band edges, with the energies of the states that are stable or nearly so from a larger supercell of 128 atoms", "program": "VASP 6.6.1 for the supercells and the alignment of the band edges, and our DFT code for the host's permittivities, gap in HSE06 and competing phases, with our own scripts for the search, the relaxations and the size correction", "known_error": "As it's run here, against 33 measured levels of 4d and 5d metals on a site (21 in Si or Ge), this method was 0.18 eV off on average, or 14% of the gap (35% at worst), and mostly too high, where guessing mid-gap is 26% off. Any that it didn't find in the gap (5) count as at its edge. That passed our mark. The tests of the method as it's run here weren't blind: the calculation, and our rules for which values count, were refined after results on those cases had been seen, though nothing was fitted to them. Formation energies were checked only for 8 interstitial 3d metals in Si, and were 0.43 eV (16%) from measured ones on average, and mostly too low.", "formation_energies": "They are VASP's, all shifted by under 0.01 eV, which is our DFT code's difference from it on single points at a charge of +1, each with its own elements. That is because VASP's PAW files here are lighter."}, "values": {"host_band_gap_in_HSE06_eV": 2.28, "stable_charges": [2, 1, 0], "transition_levels": [{"charges": "+2/+1", "above_valence_band_eV": 0.8, "below_conduction_band_eV": 1.48}, {"charges": "+1/0", "above_valence_band_eV": 1.38, "below_conduction_band_eV": 0.9}], "formation_energy_with_fermi_level_at_valence_band_top_eV": {"+2": 0.95, "+1": 1.75, "0": 3.13, "-1": 5.72}, "formation_energy_with_fermi_level_in_mid_gap_eV": 2.89, "growth_for_these_energies": {"favours_the_defect": "most", "chemical_potentials_from_elements_at_0_K_eV": {"Ta": -1.85, "Al": -1.29}, "in_equilibrium_with": ["solid TaP from the Materials Project"]}, "unpaired_electrons": {"+2": 0, "+1": 1, "0": 2}, "capture_of_a_carrier": {"charge_before": 0, "captures": "hole", "zero_phonon_line_eV": 1.38, "relaxation_energy_eV": 0.17, "mean_phonon_energy_meV": 46, "huang_rhys_factor": 3.7, "classical_barrier_to_nonradiative_capture_eV": 2.14, "emission_peak_if_radiative_eV": 1.21, "emission_width_at_300_K_eV": 0.25}}, "bader_charges": {"method": "Bader's partition of r²SCAN's density in our DFT code, on VASP's structures and spins, in units of e. They are usually much smaller than formal charges.", "by_the_cell's_charge": {"+2": {"guest": 1.75, "atom_that_it_replaces": 2.21, "nearest_neighbours": [{"element": "P", "count": 4, "mean_charge": -1.78, "in_the_perfect_crystal": -2.21}]}, "+1": {"guest": 1.6, "atom_that_it_replaces": 2.21, "nearest_neighbours": [{"element": "P", "count": 4, "mean_charge": -1.89, "in_the_perfect_crystal": -2.21}]}, "0": {"guest": 1.41, "atom_that_it_replaces": 2.21, "nearest_neighbours": [{"element": "P", "count": 4, "mean_charge": -1.99, "in_the_perfect_crystal": -2.21}]}}}, "second_code": {"method": "Our DFT code repeated the stable states in r²SCAN as single points on VASP's structures and spins, with its own PAW files and its own energies of the elements. It then searched each for a lower electronic state, with the spin free and the atoms held. The structures, the band edges, any change in a larger supercell and any hydrogen-like estimate are taken from the first calculation, so those aren't checked.", "levels_above_valence_band": {"(+2/+1)": {"VASP_eV": 0.8, "dft_eV": 0.81, "difference_as_percent_of_the_gap": 0.6}, "(+1/0)": {"VASP_eV": 1.38, "dft_eV": 1.37, "difference_as_percent_of_the_gap": -0.4}}, "formation_energy_from_the_elements_in_mid_gap": {"VASP_eV": 2.33, "dft_eV": 2.33, "difference_as_percent": 0.1}, "search_by_charge": {"+2": "It found no state more than 0.05 eV lower.", "+1": "It found no state more than 0.05 eV lower.", "0": "It found no state more than 0.05 eV lower."}}, "g0w0": {"method": "Our DFT code ran G₀W₀ from r²SCAN, without spin–orbit coupling, on the host's own cell, with a k-mesh of 4×4×4, and on the defect's closed shells, with the supercell's 54 sites and one k-point. A closed shell's quasiparticle gives the level with the atoms held, and our own code corrects that for the cell's size, taking its charge as a point. VASP's energy of the relaxation that follows is added where an electron leaves, and subtracted where one arrives. A level that takes several electrons at once is the mean of its steps. These levels weren't converged in the cell's size or checked against measurements, and a d or f level can depend strongly on the functional from which G₀W₀ starts.", "host's_gap_eV": 2.67, "levels": {"(+2/+1)": {"r²SCAN's_level_as_percent_of_HSE06's_gap": 35, "G₀W₀'s_level_above_its_valence_band_eV": 0.97, "as_percent_of_its_gap": 36, "steps": [{"from_charge": 2, "to_charge": 1, "G₀W₀'s_level_with_the_atoms_held_eV": 1.11, "r²SCAN's_relaxation_energy_eV": 0.18, "change_in_a_larger_supercell_eV": 0.04}]}}}}, "HSE06": {"method": {"name": "HSE06 supercell at one k-point, with the atoms relaxed from where r²SCAN left them after a search in PBEsol, and corrected for its size, with r²SCAN's changes of energy in a larger supercell of 128 atoms", "program": "Our DFT code, after the semilocal runs in VASP 6.6.1, with our own scripts for the search, the relaxations and the size correction", "known_error": "As it's run here, against 33 measured levels of 4d and 5d metals on a site (21 in Si or Ge), this method was 0.12 eV off on average, or 10% of the gap (32% at worst), and mostly too high, where guessing mid-gap is 26% off. Any that it didn't find in the gap (6) count as at its edge. That passed our mark. The tests of the method as it's run here weren't blind: the calculation, and our rules for which values count, were refined after results on those cases had been seen, though nothing was fitted to them."}, "values": {"host_band_gap_eV": 2.28, "stable_charges": [2, 1, 0], "transition_levels": [{"charges": "+2/+1", "above_valence_band_eV": 0.69, "below_conduction_band_eV": 1.6}, {"charges": "+1/0", "above_valence_band_eV": 1.32, "below_conduction_band_eV": 0.96}], "capture_of_a_carrier": {"charge_before": 0, "captures": "hole", "zero_phonon_line_eV": 1.32, "relaxation_energy_eV": 0.19, "mean_phonon_energy_meV": 42, "huang_rhys_factor": 4.4, "classical_barrier_to_nonradiative_capture_eV": 1.74, "emission_peak_if_radiative_eV": 1.14, "emission_width_at_300_K_eV": 0.25}}}, "DD-RSH-CAM": {"method": {"name": "DD-RSH-CAM supercell at one k-point, with the atoms relaxed from where r²SCAN left them after a search in PBEsol, and corrected for its size, with r²SCAN's changes of energy in a larger supercell of 128 atoms", "program": "Our DFT code, after the semilocal runs in VASP 6.6.1, with our own scripts for the search, the relaxations and the size correction", "known_error": "As it's run here, against 31 measured levels of 4d and 5d metals on a site (21 in Si or Ge), this method was 0.17 eV off on average, or 13% of the gap (32% at worst), and mostly too high, where guessing mid-gap is 25% off. Any that it didn't find in the gap (6) count as at its edge. That passed our mark. It gave no value for 2 more. The tests of the method as it's run here weren't blind: the calculation, and our rules for which values count, were refined after results on those cases had been seen, though nothing was fitted to them."}, "values": {"host_band_gap_eV": 2.49, "stable_charges": [2, 1, 0], "transition_levels": [{"charges": "+2/+1", "above_valence_band_eV": 0.77, "below_conduction_band_eV": 1.72}, {"charges": "+1/0", "above_valence_band_eV": 1.39, "below_conduction_band_eV": 1.1}]}}}, "formation_energy_from_the_elements_in_mid_gap": {"about": "The guest comes from its element at 0 K, and any atom that it replaces returns to its own, so no compound limits their chemical potentials. The Fermi level is in the middle of HSE06's gap, and each method has its own lowest charge there. The elements have r²SCAN's structures and magnetic orders in each method, but for weak moments and moves worth under 0.05 eV, and any change that r²SCAN found in a larger supercell is added in each. Unless it's noted otherwise, the r²SCAN and rev-vdW-DF2 values are VASP's, shifted by our DFT code's difference from it on single points in r²SCAN. The HSE06 value comes from the same code and supercells as its levels, with no dispersion forces. The rev-vdW-DF2 value comes from single points in VASP on r²SCAN's structures and spins, at each charge within 0.5 eV of the lowest in r²SCAN. HSE06's and rev-vdW-DF2's formation energies haven't been checked against measurements. HSE06's value rests on elemental Ta, and a hybrid is poorly suited to a metal with partly filled d bands.", "r²SCAN": {"program": "VASP, shifted towards our DFT code", "charge": 1, "energy_eV": 2.33}, "HSE06": {"program": "our DFT code", "charge": 1, "energy_eV": 2.42, "by_charge_with_fermi_level_at_valence_band_top_eV": {"+2": 0.59, "+1": 1.28, "0": 2.6}}, "rev-vdW-DF2": {"program": "VASP, shifted towards our DFT code", "charge": 1, "energy_eV": 2.61}, "agreement": {"on_the_sign": "they agree", "spread_eV": 0.28, "spread_as_percent_of_the_mean_size": 11}}, "explaining_quantities": {"about": "These are for the first supercell, and the charges that came out stable, except those whose energy is only an estimate. Each functional relaxes from the last one's structure, and stops once it's predicted to gain under 8 meV more (16 in r²SCAN, after its first step), so distances may be a few hundredths of an Å off its own minimum, or still the last one's. One k-point can split bonds that should be equal, by as much as 6% for a soft centre in a narrow gap, and so a splitting of that size doesn't show a real distortion. A guest's move off its site may be false too. Orbitals are Kohn–Sham ones at the supercell's one k-point, which misses the band edges, and count from that functional's own valence-band top with no correction for the cell's charge, so they aren't transition levels. The nearest atoms needn't all be bonded.", "host_band_edges_on_r²SCAN's_structure_with_the_mean_potentials_aligned": {"r²SCAN": {"valence_band_top_eV": 0.0, "conduction_band_bottom_eV": 1.93}, "HSE06": {"valence_band_top_eV": -0.3, "conduction_band_bottom_eV": 1.98}}, "host_static_permittivity_in_r²SCAN_principal_values": [9.5, 9.5, 9.5], "r²SCAN": {"moments_and_shares": "within VASP's atomic spheres", "nearest_atoms_of_the_replaced_atom_Å": {"P": [2.37, 2.37, 2.37, 2.37]}, "by_charge": {"+2": {"no_atom_moved_in_this_functional": true, "nearest_atoms_Å": {"P": [2.39, 2.39, 2.39, 2.39]}, "guest_off_its_site_Å": 0.09, "largest_move_of_a_host_atom_Å": 0.09, "the_cell's_moment_μB": 0, "highest_filled_orbital": {"eV": -0.23, "percent_on_the_guest": 2}, "lowest_empty_orbital": {"eV": 1.08, "percent_on_the_guest": 79}}, "+1": {"nearest_atoms_Å": {"P": [2.43, 2.43, 2.44, 2.44]}, "guest_off_its_site_Å": 0.05, "largest_move_of_a_host_atom_Å": 0.1, "the_cell's_moment_μB": 1, "moment_on_the_guest_μB": 0.62, "highest_filled_orbital": {"eV": 0.88, "percent_on_the_guest": 78}, "lowest_empty_orbital": {"eV": 1.33, "percent_on_the_guest": 80}}, "0": {"nearest_atoms_Å": {"P": [2.44, 2.44, 2.46, 2.46]}, "guest_off_its_site_Å": 0.02, "largest_move_of_a_host_atom_Å": 0.08, "the_cell's_moment_μB": 2, "moment_on_the_guest_μB": 1.14, "highest_filled_orbital": {"eV": 1.25, "percent_on_the_guest": 80}, "lowest_empty_orbital": {"eV": 2.18, "percent_on_the_guest": 55}}}}, "HSE06": {"moments_and_shares": "Hirshfeld's and Voronoi's, in our DFT code", "nearest_atoms_of_the_replaced_atom_Å": {"P": [2.37, 2.37, 2.37, 2.37]}, "by_charge": {"+2": {"nearest_atoms_Å": {"P": [2.4, 2.4, 2.4, 2.41]}, "guest_off_its_site_Å": 0.06, "largest_move_of_a_host_atom_Å": 0.09, "the_cell's_moment_μB": 0, "highest_filled_orbital": {"eV": -0.28, "percent_on_the_guest": 1}, "lowest_empty_orbital": {"eV": 1.57, "percent_on_the_guest": 51}}, "+1": {"nearest_atoms_Å": {"P": [2.41, 2.41, 2.42, 2.42]}, "guest_off_its_site_Å": 0.06, "largest_move_of_a_host_atom_Å": 0.08, "the_cell's_moment_μB": 1, "moment_on_the_guest_μB": 0.7, "highest_filled_orbital": {"eV": 0.76, "percent_on_the_guest": 51}, "lowest_empty_orbital": {"eV": 1.86, "percent_on_the_guest": 50}}, "0": {"nearest_atoms_Å": {"P": [2.43, 2.43, 2.44, 2.45]}, "guest_off_its_site_Å": 0.01, "largest_move_of_a_host_atom_Å": 0.07, "the_cell's_moment_μB": 2, "moment_on_the_guest_μB": 1.34, "highest_filled_orbital": {"eV": 1.19, "percent_on_the_guest": 52}, "lowest_empty_orbital": {"eV": 2.56, "percent_on_the_guest": 22}}}}, "DD-RSH-CAM": {"moments_and_shares": "Hirshfeld's and Voronoi's, in our DFT code", "nearest_atoms_of_the_replaced_atom_Å": {"P": [2.37, 2.37, 2.37, 2.37]}, "by_charge": {"+2": {"nearest_atoms_Å": {"P": [2.41, 2.41, 2.41, 2.41]}, "guest_off_its_site_Å": 0.07, "largest_move_of_a_host_atom_Å": 0.09, "the_cell's_moment_μB": 0, "highest_filled_orbital": {"eV": -0.29, "percent_on_the_guest": 1}, "lowest_empty_orbital": {"eV": 1.82, "percent_on_the_guest": 50}}, "+1": {"nearest_atoms_Å": {"P": [2.41, 2.41, 2.42, 2.42]}, "guest_off_its_site_Å": 0.07, "largest_move_of_a_host_atom_Å": 0.08, "the_cell's_moment_μB": 1, "moment_on_the_guest_μB": 0.72, "highest_filled_orbital": {"eV": 0.66, "percent_on_the_guest": 50}, "lowest_empty_orbital": {"eV": 2.09, "percent_on_the_guest": 49}}, "0": {"nearest_atoms_Å": {"P": [2.43, 2.43, 2.44, 2.44]}, "guest_off_its_site_Å": 0.01, "largest_move_of_a_host_atom_Å": 0.06, "the_cell's_moment_μB": 2, "moment_on_the_guest_μB": 1.35, "highest_filled_orbital": {"eV": 1.07, "percent_on_the_guest": 52}, "lowest_empty_orbital": {"eV": 2.77, "percent_on_the_guest": 22}}}}}, "structure": {"host": {"relaxed_in": "r²SCAN", "relaxed_by": "our DFT code", "cell": {"a": 5.478}, "sites": [["Al", "4a", 0, 0, 0], ["P", "4c", 0.25, 0.25, 0.25]], "starting_structure": "a measured one from the Crystallography Open Database"}, "defect_in_r²SCAN": {"supercell_vectors_Å": [[-8.218, 0.0, 8.218], [0.0, 8.218, 8.218], [-8.218, 8.218, 0.0]], "the_16_nearest_atoms_from_the_guest_by_charge_Å": {"+2": [["P", 1.34, 1.47, 1.33], ["P", -1.44, -1.31, 1.4], ["P", 1.4, -1.3, -1.43], ["P", -1.35, 1.45, -1.35], ["Al", 0.03, -2.7, 2.77], ["Al", 2.77, -2.7, 0.03], ["Al", -2.8, -2.7, -0.07], ["Al", -0.06, -2.7, -2.8], ["Al", 2.76, 0.05, 2.75], ["Al", -2.78, 0.05, -2.78], ["Al", -2.8, 0.15, 2.77], ["Al", 2.77, 0.15, -2.8], ["Al", -0.07, 2.86, 2.75], ["Al", 2.76, 2.86, -0.07], ["Al", 0.04, 2.85, -2.78], ["Al", -2.78, 2.85, 0.04]], "+1": [["P", 1.43, -1.38, -1.4], ["P", -1.45, -1.37, 1.39], ["P", 1.38, 1.47, 1.36], ["P", -1.39, 1.47, -1.36], ["Al", 0.01, -2.72, 2.76], ["Al", -0.03, -2.72, -2.77], ["Al", 2.75, 0.03, 2.75], ["Al", 2.78, -2.73, 0.03], ["Al", -2.76, 0.03, -2.76], ["Al", -2.8, -2.73, -0.04], ["Al", 2.76, 0.08, -2.77], ["Al", -2.77, 0.08, 2.76], ["Al", -0.03, 2.81, 2.76], ["Al", 0.02, 2.81, -2.76], ["Al", 2.75, 2.82, -0.05], ["Al", -2.77, 2.82, 0.04]], "0": [["P", 1.42, -1.4, -1.42], ["P", -1.42, -1.4, 1.41], ["P", 1.41, 1.44, 1.41], ["P", -1.41, 1.44, -1.41], ["Al", 0.01, -2.74, 2.75], ["Al", 2.75, -2.74, 0.01], ["Al", -0.01, -2.74, -2.75], ["Al", -2.75, -2.74, -0.01], ["Al", 2.75, 0.02, 2.75], ["Al", -2.76, 0.03, 2.75], ["Al", 2.76, 0.03, -2.76], ["Al", -2.76, 0.02, -2.76], ["Al", 2.75, 2.78, -0.01], ["Al", -0.01, 2.78, 2.75], ["Al", -2.76, 2.78, 0.01], ["Al", 0.0, 2.78, -2.76]]}}}, "notes": {"on all the methods": ["Charges from +2 to −4 were calculated, in a supercell of 54 atoms whose images lie 11.6 Å apart. There, at one mean-value k-point, away from Γ, VASP relaxed 44 defect structures with PBEsol, and then, with r²SCAN, the best at each charge that the defect held. A relaxation stops, often at its first step in the second functional, once it is predicted to gain under 4 meV more in the first or 8 meV in the second (16 after its first step), and that gain is counted. One that runs out of steps may have up to 50 meV left. The size correction (after Kumagai and Oba) uses a static permittivity of 9.5. Of the structures in PBEsol, 16 began from random distortions, at charges of +2, +1, 0 and −1. Where PBEsol left other forms near the best there, the lowest few were relaxed in r²SCAN too. That stage found no clearly lower state that is counted.", "Only the nearest neighbours are listed, so longer bonds may be left out.", "Every value leaves out spin–orbit coupling, which in r²SCAN narrows the host's gap by 0.02 eV (1%). It is strong in the 5d shell of Ta, so any level or spin that involves that shell is less sure.", "The host was relaxed with its symmetry kept. On a coarser k-mesh that both codes took, VASP's gap with the supercell's PAW files differs from our DFT code's in HSE06 by +0.004 eV (+0.2%), and in DD-RSH-CAM by +0.014 eV (+0.6%).", "DD-RSH-CAM's share of exact exchange comes from the electronic permittivity in r²SCAN, and wasn't made self-consistent. Fitted to the screening in the random-phase approximation on r²SCAN's bands, its inverse range is 1.23 Å⁻¹.", "The search can still miss a lower structure. In 91 settled defects of a random sample, twelve further random starting structures at each charge that they held lowered the least energy at some Fermi level by over 0.1 eV in 11, in r²SCAN's first supercell. The median of those falls was 0.4 eV (17% of the gap), and the largest 1.9 eV. Counting unstable charges too, 27 of 424 states fell by over 0.1 eV. This record's values include no such further random structures.", "To scale any error here, 0.1 eV is 4.4% of this crystal's gap in HSE06. The tests and other runs of ours that the methods' notes cite mostly used earlier builds of the programs."], "on r²SCAN": ["Aligned by the mean electrostatic potential, HSE06's valence-band top lies 0.30 eV below r²SCAN's, and its conduction-band bottom 0.05 eV above r²SCAN's, whose gap is 1.93 eV with the supercell's settings. Unless it is said below, a deep level stays put while those edges move, so its depth changes by that edge's shift.", "With r²SCAN, VASP also relaxed the states that are stable or nearly so in a larger supercell, of 128 atoms whose images lie 15.5 Å apart, and corrected them likewise. That changed their energies by −0.01 eV at +2, +0.03 eV at +1 and +0.02 eV at 0. The results include those changes, while the structures and the relaxation that follows a capture are the first cell's. Any other charge takes the change of the nearest one that was repeated. Counting from the valence-band top, the first cell alone gave (+2/+1) at 0.76 eV; (+1/0) at 1.40 eV.", "No negative state was found to be stable in the gap (though the crossing (0/−1) lies only 0.31 eV inside the conduction band).", "At a charge of +2, it has 4 P at 2.39 Å, where Al had 4 P at 2.37 Å. At a charge of +1, with one unpaired electron and 82% of the atoms' spin on one Ta, it has 4 P at 2.43 Å, where Al had 4 P at 2.37 Å. At a charge of 0, with two unpaired electrons and 82% of the atoms' spin on one Ta, it has 4 P at 2.45 Å, where Al had 4 P at 2.37 Å.", "At a charge of 0 the defect can capture a hole from the valence-band top, which frees 1.38 eV. The atoms then move, by 0.9 amu^½ Å in mass-weighted distance, and give 0.17 eV to phonons, so the emission peaks at 1.21 eV. Of that relaxation, 0.06 eV is the correction for the cell's size, mostly for the ions' polarisation beyond it. The motion and its forces are only those within the cell. By the forces that set off that motion, the phonons' mean energy is 46 meV, and so the Huang–Rhys factor is 3.7. That makes the band 0.21 eV wide at half its height in the cold, and 0.25 eV at 300 K. The two states' parabolas cross 2.1 eV up, which is the classical barrier to capture without light. Any error in HSE06's gap passes into these energies. Stiff modes rule the phonons' mean energy, so the Huang–Rhys factor is a lower bound. This isn't the light of a transition within Ta's own d or f shells, which wasn't calculated. In our tests of an earlier version of this method in GaN, emission peaks were 0.15 to 0.9 eV too low, or 4 to 26% of its gap.", "Where Ta has a partly filled d or f shell, its levels are less sure, since r²SCAN misplaces such a shell.", "With the Fermi level at the valence-band top, the formation energy is 8.90 eV at a charge of −2, 12.45 eV at −3 and 16.30 eV at −4. By these runs those charges are never stable, and in a larger cell the defect may not keep them.", "The chemical potentials rest on energies at 0 K in r²SCAN, by our DFT code, of the elements, the host and any competing phases, each relaxed within its symmetry and searched for lower magnetic states in small cells. Those phases were picked from lists of known and predicted crystals by earlier calculations and learned potentials' estimates, so one may have been missed. Unmeasured cells that seem to be only the host with a little of the guest weren't counted.", "The formation energy depends only on the difference between the two chemical potentials, and other pairs may give the same."], "on HSE06": ["Our DFT code then relaxed the perfect cell and seven of the defect's structures in HSE06, on the same lattice. The perfect cell's atoms hardly moved. The valence-band top is the perfect cell's highest level, moved by HSE06's step from its k-point to the true top, and the gap of 2.3 eV is HSE06's by our DFT code.", "At each structure's end our DFT code searched for a lower electronic state, with the net spin free. The atoms were held in that search, so it can miss a state that is lower only once they have moved. For the states that count it found none more than 0.03 eV lower.", "With r²SCAN, VASP also relaxed the states that are stable or nearly so in a larger supercell, of 128 atoms whose images lie 15.5 Å apart, and corrected them likewise. That changed their energies by −0.01 eV at +2, +0.03 eV at +1 and +0.02 eV at 0. HSE06 wasn't run in that cell, and its energies at those charges are given the same changes. Any other charge takes the change of the nearest one that was repeated.", "As the Fermi level rises through the gap, the defect's charge goes from +2 to +1, then 0. (+2/+1) lies 0.69 eV above the valence-band top and 1.60 eV below the conduction-band bottom. (+1/0) lies 1.32 eV above the valence-band top and 0.96 eV below the conduction-band bottom. No negative state was found to be stable in the gap (though the crossing (0/−1) lies only 0.22 eV inside the conduction band).", "Counting from the valence-band top, the study from r²SCAN's energies, in the same gap, has (+2/+1) at 0.80 eV; (+1/0) at 1.38 eV.", "At a charge of +2, it has 4 P at 2.40 Å, where Al had 4 P at 2.37 Å. At a charge of +1, with one unpaired electron and 70% of the atoms' spin on one Ta, it has 4 P at 2.41 Å, where Al had 4 P at 2.37 Å. At a charge of 0, with two unpaired electrons and 67% of the atoms' spin on one Ta, it has 4 P at 2.44 Å, where Al had 4 P at 2.37 Å.", "In HSE06 some of the charge is in a band at a charge of −4, so that state is left out.", "The defect's own relaxation in HSE06 gained 0.00 eV at +2, 0.01 eV at +1, 0.01 eV at 0, 0.01 eV at −1, 0.01 eV at −2 and 0.01 eV at −3.", "At a charge of 0 the defect can capture a hole from the valence-band top, which frees 1.32 eV. The atoms then move, by 1.1 amu^½ Å in mass-weighted distance, and give 0.19 eV to phonons, so the emission peaks at 1.14 eV. Of that relaxation, 0.06 eV is the correction for the cell's size, mostly for the ions' polarisation beyond it. The motion and its forces are only those within the cell. By the forces that set off that motion, the phonons' mean energy is 42 meV, and so the Huang–Rhys factor is 4.4. That makes the band 0.21 eV wide at half its height in the cold, and 0.25 eV at 300 K. The two states' parabolas cross 1.7 eV up, which is the classical barrier to capture without light. Any error in HSE06's gap passes into these energies. Stiff modes rule the phonons' mean energy, so the Huang–Rhys factor is a lower bound. This isn't the light of a transition within Ta's own d or f shells, which wasn't calculated. This hybrid's light, as it's calculated here, wasn't checked against measurement.", "Where Ta has a partly filled d or f shell, its levels are less sure, since its starting structures and spins come from semilocal functionals, and a hybrid too can misplace such a shell."], "on DD-RSH-CAM": ["Our DFT code then relaxed the perfect cell and seven of the defect's structures in DD-RSH-CAM, on the same lattice. The perfect cell's atoms hardly moved. The valence-band top is the perfect cell's highest level, moved by DD-RSH-CAM's step from its k-point to the true top, and the gap of 2.5 eV is DD-RSH-CAM's by our DFT code. DD-RSH-CAM's share of exact exchange falls from 100% at short range to 14% at long range, which is the inverse of the crystal's electronic permittivity, and is half way between at 0.4 Å.", "At each structure's end our DFT code searched for a lower electronic state, with the net spin free. The atoms were held in that search, so it can miss a state that is lower only once they have moved. For the states that count it found none more than 0.03 eV lower.", "With r²SCAN, VASP also relaxed the states that are stable or nearly so in a larger supercell, of 128 atoms whose images lie 15.5 Å apart, and corrected them likewise. That changed their energies by −0.01 eV at +2, +0.03 eV at +1 and +0.02 eV at 0. DD-RSH-CAM wasn't run in that cell, and its energies at those charges are given the same changes. Any other charge takes the change of the nearest one that was repeated.", "No negative state was found to be stable in the gap (though the crossing (0/−1) lies only 0.12 eV inside the conduction band).", "Counting from the valence-band top, the study from r²SCAN's energies, in HSE06's gap of 2.3 eV, has (+2/+1) at 0.80 eV; (+1/0) at 1.38 eV. That puts (+2/+1) 1.48 eV and (+1/0) 0.90 eV below HSE06's conduction-band bottom.", "At a charge of +2, it has 4 P at 2.41 Å, where Al had 4 P at 2.37 Å. At a charge of +1, with one unpaired electron and 72% of the atoms' spin on one Ta, it has 4 P at 2.42 Å, where Al had 4 P at 2.37 Å. At a charge of 0, with two unpaired electrons and 68% of the atoms' spin on one Ta, it has 4 P at 2.43 Å, where Al had 4 P at 2.37 Å.", "In DD-RSH-CAM some of the charge is in a band at a charge of −4, so that state is left out.", "The defect's own relaxation in DD-RSH-CAM gained 0.00 eV at +2, 0.00 eV at +1, 0.01 eV at 0, 0.00 eV at −1, 0.01 eV at −2 and 0.01 eV at −3.", "The atoms then move, by 1.2 amu^½ Å in mass-weighted distance, and give 0.19 eV to phonons, so the emission peaks at 1.20 eV. Of that relaxation, 0.06 eV is the correction for the cell's size, mostly for the ions' polarisation beyond it. The motion and its forces are only those within the cell. By the forces that set off that motion, the phonons' mean energy is 45 meV, and so the Huang–Rhys factor is 4.2. That makes the band 0.22 eV wide at half its height in the cold, and 0.26 eV at 300 K. The two states' parabolas cross 1.9 eV up, which is the classical barrier to capture without light. Any error in DD-RSH-CAM's gap passes into these energies. Stiff modes rule the phonons' mean energy, so the Huang–Rhys factor is a lower bound. This isn't the light of a transition within Ta's own d or f shells, which wasn't calculated. This hybrid's light, as it's calculated here, wasn't checked against measurement.", "Where Ta has a partly filled d or f shell, its levels are less sure, since its starting structures and spins come from semilocal functionals, and a hybrid too can misplace such a shell."]}, "run_times": ["HSE06 single point, with a search for lower states, in our DFT code, 2 runs (54 atoms): 66 to 1,069 s each on 8 vCPUs (AMD EPYC, Intel Xeon).", "HSE06 relaxation, with a search for lower states, in our DFT code, 8 runs (54 atoms): 26 to 418 s each on 8 vCPUs (AMD EPYC, Intel Xeon).", "HSE06 band edges of the host in our DFT code (2 atoms): 4 s on 16 vCPUs (AMD EPYC).", "DD-RSH-CAM single point, with a search for lower states, in our DFT code, 2 runs (54 atoms): 87 to 829 s each on 8 vCPUs (AMD EPYC, Intel Xeon).", "DD-RSH-CAM relaxation, with a search for lower states, in our DFT code, 8 runs (54 atoms): 34 to 1,043 s each on 8 vCPUs (AMD EPYC, Intel Xeon).", "DD-RSH-CAM band edges of the host in our DFT code (2 atoms): 5 s on 16 vCPUs (AMD EPYC).", "HSE06 single point of a reference in our DFT code, 2 runs (1 atoms): 11 to 13 s each on 8 vCPUs (AMD EPYC).", "r²SCAN single point, with a search for lower states, in our DFT code, 4 runs (54 atoms): 22 to 85 s each on 8 vCPUs (AMD EPYC, Intel Xeon).", "r²SCAN single point of a reference in our DFT code, 2 runs (1 atoms): 4 to 5 s each on 8 vCPUs (AMD EPYC, Intel Xeon).", "G₀W₀ of the host in our DFT code (2 atoms): 26 s on 16 vCPUs (Intel Xeon).", "G₀W₀ of a doped supercell in our DFT code (54 atoms): 146 s on 16 vCPUs (Intel Xeon)."]}